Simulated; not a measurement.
{"formula": "LaYO2(O2)", "space_group": "Cm", "property": "lattice thermal conductivity", "of": {"temperature_K": 600}, "method": {"name": "the phonons' Boltzmann equation with three-phonon, four-phonon and isotope scattering, and wave-like tunnelling between branches, on forces from r²SCAN", "program": "The DFT code, phono3py 4.13 and FourPhonon 1.3, with our own scripts for the force constants", "known_error": "In our test of r²SCAN near 300 K on 7 crystals with such strongly damped phonons, it was typically a factor of 1.4 from the measured value, and mostly too low."}, "notes": ["La and Y are ordered here on sites with like surroundings, over which a real sample may mix them at random. The conductivity is the ordered model's. Scattering by disorder is left out, so the disordered alloy's may be several times lower, above all where it mixes unlike masses.", "The conductivity is a mean over directions, for the perfect lattice as it is at 0 K, whether or not that survives to this temperature.", "The force constants were fitted to the forces in 244 randomly displaced supercells, with Born charges found by perturbation theory with r²SCAN.", "The strongest bonds set the cubic forces' share, which says little of a loosely held atom.", "The carriers' medians are weighted by the heat that each mode carries, and that of the free path needn't be the product of the other two. These medians follow whichever modes still carry the heat, so more scattering can raise them.", "Branches are counted from the lowest at each wavevector.", "The phonons' mesh has 2,106 wavevectors, and a listed mode's share of the heat is that of all its equivalent wavevectors together. The modes nearest Γ also stand for the longer waves that the mesh misses, so their shares, and those of the lowest frequencies, depend on the mesh.", "Tunnelling between branches is in the conductivity, and is left out of the shares of the heat and of the medians.", "The grains' walls are taken to scatter every phonon. The values by axis within one grain have the bulk crystal's tunnelling.", "Wavevectors q are in the reciprocal axes of the conventional cell.", "The remaining notes are on the crystal's structure and ground state.", "The gap in r²SCAN is typically 20 to 30% too narrow, by our tests."], "caution": "Some of these results are doubtful; see the notes after them.", "values": {"conductivity_W_per_m_K": 4.1, "conductivity_by_axis_W_per_m_K": {"a": 4.4, "b": 4.4, "c": 3.4}, "isotopically_pure_conductivity_W_per_m_K": 4.1, "conductivity_in_100_nm_grains_W_per_m_K": 3.2, "conductivity_by_axis_within_one_100_nm_grain_W_per_m_K": {"a": 3.6, "b": 3.3, "c": 2.5}, "frequency_below_which_heat_is_carried_in_100_nm_grains_cm-1": {"50%": 90, "90%": 203}, "percent_of_heat_by_the_lowest_three_branches_in_100_nm_grains": 73, "lattice_thermal_diffusivity_mm2_per_s": 1.5, "isochoric_heat_capacity_MJ_per_m3_K": 2.76, "heat_carriers": {"median_free_path_nm": 14, "median_speed_km_per_s": 3.1, "median_lifetime_ps": 4.4, "percent_of_heat_capacity_that_carries_half_the_heat": 1.1}, "frequency_below_which_heat_is_carried_cm-1": {"50%": 73, "90%": 175}, "percent_of_heat_by_frequency_cm-1": {"0 to 50": 32, "50 to 100": 34, "100 to 150": 19, "150 to 200": 7, "200 to 250": 2, "250 to 300": 1, "over 300": 4}, "percent_of_heat_by_branch": {"1": 23, "2": 31, "3": 26, "4": 7, "5": 6, "6": 1, "7 to 18": 7}, "modes_that_carry_the_most_heat": [{"branch": 2, "at": "q = (0, 1/13, 0)", "equivalent_wavevectors": 2, "frequency_cm-1": 23, "speed_km_per_s": 3.6, "lifetime_ps": 110, "percent_of_heat": 3.7}, {"branch": 3, "at": "q = (0, 1/13, 1/9)", "equivalent_wavevectors": 4, "frequency_cm-1": 53, "speed_km_per_s": 6.1, "lifetime_ps": 14, "percent_of_heat": 2.0}, {"branch": 3, "at": "q = (0, 0, 1/9)", "equivalent_wavevectors": 2, "frequency_cm-1": 34, "speed_km_per_s": 6.1, "lifetime_ps": 25, "percent_of_heat": 2.0}, {"branch": 3, "at": "q = (0, 1/13, 0)", "equivalent_wavevectors": 2, "frequency_cm-1": 39, "speed_km_per_s": 6.0, "lifetime_ps": 19, "percent_of_heat": 1.7}, {"branch": 3, "at": "q = (1/9, 1/13, 0)", "equivalent_wavevectors": 4, "frequency_cm-1": 54, "speed_km_per_s": 6.2, "lifetime_ps": 10, "percent_of_heat": 1.6}, {"branch": 3, "at": "q = (1/9, 0, 0)", "equivalent_wavevectors": 2, "frequency_cm-1": 33, "speed_km_per_s": 5.6, "lifetime_ps": 23, "percent_of_heat": 1.5}, {"branch": 2, "at": "q = (1/9, 0, 1/9)", "equivalent_wavevectors": 2, "frequency_cm-1": 32, "speed_km_per_s": 3.5, "lifetime_ps": 67, "percent_of_heat": 1.5}, {"branch": 1, "at": "q = (0, 0, 1/9)", "equivalent_wavevectors": 2, "frequency_cm-1": 20, "speed_km_per_s": 3.4, "lifetime_ps": 54, "percent_of_heat": 1.4}], "heat_capacity_weighted_anharmonic_linewidth_percent_of_frequency": 5.3, "that_linewidth_without_four_phonon_scattering_percent": 3.4, "cubic_forces_at_classical_thermal_displacements_percent_of_harmonic": 25, "four_phonon_percent_of_heat_carrying_phonons_scattering": 9, "tunnelling_percent_of_conductivity": 9}, "structure": {"cell": {"a": 6.66, "b": 3.981, "c": 6.462, "beta": 98.01}, "sites": [["La", "2a", 0, 0, 0], ["Y", "2a", 0.398, 0, 0.4614], ["O", "2a", 0.0522, 0, 0.387], ["O", "2a", 0.3546, 0, 0.1062], ["O", "2a", 0.624, 0, 0.7869], ["O", "2a", 0.7826, 0, 0.6462]], "relaxed_in": "r²SCAN", "starting_structure": "a calculated one from the Alexandria database"}, "ground_state": {"method": "r²SCAN", "program": "dft", "energy_above_hull_meV_per_atom": 28, "magnetic_order": "none"}, "notes_on_the_results": {"notes": ["The conductivity would be 10% higher without four-phonon scattering, and unchanged in the relaxation-time approximation.", "Our own correction for the longest sound waves, which phono3py's mesh samples poorly, gives 10% of the conductivity.", "Tunnelling isn't calculated again for the mean values without four-phonon scattering, with one isotope of each element and in grains, but is held at 0.35 W/(m K).", "By the fitted force constants, the lowest optical mode at Γ is 118 cm⁻¹, moving the atoms mostly along a, with 56% of its kinetic energy on Y and 41% on La; and the lowest mode of the waves that double the cell, at q = (0, 0, 1/2), is 66 cm⁻¹, moving the atoms mostly along b, with 60% of its kinetic energy on La, 28% on Y and 13% on O.", "At 600 K its phonons are strongly damped. Heat then also shifts their frequencies, which is left out, and can change the value by a third or more.", "A separate calculation of its harmonic spectrum, by frozen waves, found no imaginary mode at its own wavevectors."]}, "run_times": {"this_property": ["Drawing of randomly displaced supercells: 1 s on 4 vCPUs (Intel Xeon).", "r²SCAN single point, 248 runs: from 5 s (18 atoms, 2×2×2 k-mesh) to 23 s (30 atoms, 15 k-points) on 4 vCPUs (AMD EPYC), summing to 44 min.", "r²SCAN DFPT permittivity and Born charges with their ground state (6 atoms, 108 k-points, further k-points of its own for the field's response): 14 s on 4 vCPUs (Intel Xeon Platinum 8259CL).", "phono3py and FourPhonon, phonon Boltzmann transport with three-phonon scattering and randomly sampled four-phonon processes, after a fit of force constants to given forces (6 atoms, 2,106 three-phonon q-points): 5.4 min on 16 vCPUs (Intel Xeon).", "Together these used 4.4 vCPU-hours."]}}